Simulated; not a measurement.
{"series": "Responses to fields and strains: Hf0.5Zr0.5O2, in a cell of 32 formula units, as a film at -1% strain", "what_changes": "the film's plane", "about": "These values are gathered from the members' own records, and the series may have further members that aren't given here. A pair of members is compared in the methods that have both. The methods disagree on it if two put it in opposite orders, each by more than any stated margin, and it's otherwise too close to tell if one is within that margin. Signs are counted likewise. A percentage is null where the mean size is within the margin. Agreement between methods doesn't show that they're right.", "quantities": [{"quantity": "the polar phase's static permittivity normal to the film", "methods_and_checks": ["DFT, for one domain at 0 K, from structures that the learned potential PET-MAD proposed. Each functional has its own relaxations. Against measurements, the static permittivity of stress-free cells in r²SCAN+rVV10 had errors of −31 to +145% (8 values) in HfO2 and its alloys and −11 to +27% (6 values) in ZrO2 and its alloys."], "members": [{"member": "(001)", "r²SCAN+rVV10": 23.2, "r²SCAN": 23.9, "PBEsol": 24.0, "LDA": 22.6}, {"member": "(111)", "r²SCAN+rVV10": 22.9, "r²SCAN": 23.7, "PBEsol": 24.3, "LDA": 22.8}, {"member": "(011)", "r²SCAN+rVV10": 23.9, "r²SCAN": 24.7, "PBEsol": 25.3, "LDA": 23.7}, {"member": "(101)", "r²SCAN+rVV10": 22.2, "r²SCAN": 22.8, "PBEsol": 23.2, "LDA": 21.8}], "agreement": {"margin": 0.2, "all methods": {"on_each_member's_sign": {"agree": 4, "disagree": 0}, "on_each_pair's_order": {"agree": 5, "disagree": 1}}, "r²SCAN against r²SCAN+rVV10": {"on_each_member's_sign": {"agree": 4, "disagree": 0}, "on_each_pair's_order": {"agree": 5, "disagree": 0, "too_close_to_tell": 1}, "mean_difference": 0.725, "mean_absolute_difference_as_percent_of_the_mean_size": 3.1, "mean_absolute_difference_in_changes_between_members_as_percent_of_their_mean_size": 13.0}, "PBEsol against r²SCAN+rVV10": {"on_each_member's_sign": {"agree": 4, "disagree": 0}, "on_each_pair's_order": {"agree": 5, "disagree": 1}, "mean_difference": 1.15, "mean_absolute_difference_as_percent_of_the_mean_size": 5.0, "mean_absolute_difference_in_changes_between_members_as_percent_of_their_mean_size": 40.7}, "LDA against r²SCAN+rVV10": {"on_each_member's_sign": {"agree": 4, "disagree": 0}, "on_each_pair's_order": {"agree": 5, "disagree": 0, "too_close_to_tell": 1}, "mean_difference": -0.325, "mean_absolute_difference_as_percent_of_the_mean_size": 1.4, "mean_absolute_difference_in_changes_between_members_as_percent_of_their_mean_size": 31.5}}}, {"quantity": "the polar phase's e33, in C/m²", "methods_and_checks": ["DFT, for one domain at 0 K, from structures that the learned potential PET-MAD proposed. Each functional has its own relaxations. Signs are for an axis along the polarisation, as counted from the fluorite structure. This quantity wasn't checked against measurements in HfO2 or ZrO2."], "members": [{"member": "(001)", "r²SCAN+rVV10": -1.21, "r²SCAN": -1.04, "PBEsol": -1.14, "LDA": -1.34}, {"member": "(111)", "r²SCAN+rVV10": -1.68, "r²SCAN": -1.5, "PBEsol": -1.6, "LDA": -1.81}, {"member": "(011)", "r²SCAN+rVV10": -1.51, "r²SCAN": -1.33, "PBEsol": -1.44, "LDA": -1.66}, {"member": "(101)", "r²SCAN+rVV10": -1.65, "r²SCAN": -1.48, "PBEsol": -1.57, "LDA": -1.76}], "agreement": {"margin": 0.015, "all methods": {"on_each_member's_sign": {"agree": 4, "disagree": 0}, "on_each_pair's_order": {"agree": 6, "disagree": 0}}, "r²SCAN against r²SCAN+rVV10": {"on_each_member's_sign": {"agree": 4, "disagree": 0}, "on_each_pair's_order": {"agree": 6, "disagree": 0}, "mean_difference": 0.175, "mean_absolute_difference_as_percent_of_the_mean_size": 11.6, "mean_absolute_difference_in_changes_between_members_as_percent_of_their_mean_size": 2.6}, "PBEsol against r²SCAN+rVV10": {"on_each_member's_sign": {"agree": 4, "disagree": 0}, "on_each_pair's_order": {"agree": 6, "disagree": 0}, "mean_difference": 0.075, "mean_absolute_difference_as_percent_of_the_mean_size": 5.0, "mean_absolute_difference_in_changes_between_members_as_percent_of_their_mean_size": 2.6}, "LDA against r²SCAN+rVV10": {"on_each_member's_sign": {"agree": 4, "disagree": 0}, "on_each_pair's_order": {"agree": 6, "disagree": 0}, "mean_difference": -0.13, "mean_absolute_difference_as_percent_of_the_mean_size": 8.6, "mean_absolute_difference_in_changes_between_members_as_percent_of_their_mean_size": 7.7}}}, {"quantity": "the polar phase's d33 with its plane clamped, in pm/V", "methods_and_checks": ["DFT, for one domain at 0 K, from structures that the learned potential PET-MAD proposed. Each functional has its own relaxations. Signs are for an axis along the polarisation, as counted from the fluorite structure. This quantity wasn't checked against measurements in HfO2 or ZrO2."], "members": [{"member": "(001)", "r²SCAN+rVV10": -2.98, "r²SCAN": -2.54, "PBEsol": -2.89, "LDA": -3.3}, {"member": "(111)", "r²SCAN+rVV10": -2.58, "r²SCAN": -2.79, "PBEsol": -2.5, "LDA": -2.21}, {"member": "(011)", "r²SCAN+rVV10": -1.44, "r²SCAN": -1.23, "PBEsol": -1.21, "LDA": -1.38}, {"member": "(101)", "r²SCAN+rVV10": -4.46, "r²SCAN": -5.0, "PBEsol": -4.5, "LDA": -3.86}], "agreement": {"margin": 0.05, "all methods": {"on_each_member's_sign": {"agree": 4, "disagree": 0}, "on_each_pair's_order": {"agree": 5, "disagree": 1}}, "r²SCAN against r²SCAN+rVV10": {"on_each_member's_sign": {"agree": 4, "disagree": 0}, "on_each_pair's_order": {"agree": 5, "disagree": 1}, "mean_difference": -0.025, "mean_absolute_difference_as_percent_of_the_mean_size": 12.2, "mean_absolute_difference_in_changes_between_members_as_percent_of_their_mean_size": 35.5}, "PBEsol against r²SCAN+rVV10": {"on_each_member's_sign": {"agree": 4, "disagree": 0}, "on_each_pair's_order": {"agree": 6, "disagree": 0}, "mean_difference": 0.09, "mean_absolute_difference_as_percent_of_the_mean_size": 3.8, "mean_absolute_difference_in_changes_between_members_as_percent_of_their_mean_size": 8.7}, "LDA against r²SCAN+rVV10": {"on_each_member's_sign": {"agree": 4, "disagree": 0}, "on_each_pair's_order": {"agree": 6, "disagree": 0}, "mean_difference": 0.178, "mean_absolute_difference_as_percent_of_the_mean_size": 11.8, "mean_absolute_difference_in_changes_between_members_as_percent_of_their_mean_size": 32.5}}}, {"quantity": "the tetragonal phase's static permittivity normal to the film, with its fourfold axis in the film's plane", "methods_and_checks": ["DFT, for one domain at 0 K, from structures that the learned potential PET-MAD proposed. Each functional has its own relaxations. Against measurements, the static permittivity of stress-free cells in r²SCAN+rVV10 had errors of −31 to +145% (8 values) in HfO2 and its alloys and −11 to +27% (6 values) in ZrO2 and its alloys."], "members": [{"member": "(001)", "r²SCAN+rVV10": 72.1, "r²SCAN": 88.5, "PBEsol": 78.0, "LDA": 59.3}, {"member": "(011)", "r²SCAN+rVV10": 168.5, "r²SCAN": 459.7, "PBEsol": 169.2, "LDA": 89.5}], "agreement": {"margin": 0.9, "all methods": {"on_each_member's_sign": {"agree": 2, "disagree": 0}, "on_each_pair's_order": {"agree": 1, "disagree": 0}}, "r²SCAN against r²SCAN+rVV10": {"on_each_member's_sign": {"agree": 2, "disagree": 0}, "on_each_pair's_order": {"agree": 1, "disagree": 0}, "mean_difference": 154.0, "mean_absolute_difference_as_percent_of_the_mean_size": 127.8, "mean_absolute_difference_in_changes_between_members_as_percent_of_their_mean_size": 285.1}, "PBEsol against r²SCAN+rVV10": {"on_each_member's_sign": {"agree": 2, "disagree": 0}, "on_each_pair's_order": {"agree": 1, "disagree": 0}, "mean_difference": 3.3, "mean_absolute_difference_as_percent_of_the_mean_size": 2.7, "mean_absolute_difference_in_changes_between_members_as_percent_of_their_mean_size": 5.4}, "LDA against r²SCAN+rVV10": {"on_each_member's_sign": {"agree": 2, "disagree": 0}, "on_each_pair's_order": {"agree": 1, "disagree": 0}, "mean_difference": -45.9, "mean_absolute_difference_as_percent_of_the_mean_size": 38.2, "mean_absolute_difference_in_changes_between_members_as_percent_of_their_mean_size": 68.7}}}, {"quantity": "the monoclinic phase's static permittivity normal to the film, with its long axis (when stress-free) at about 45° to the film's normal, its twofold axis in the film's plane and the normal within its acute angle", "methods_and_checks": ["DFT, for one domain at 0 K, from structures that the learned potential PET-MAD proposed. Each functional has its own relaxations. Against measurements, the static permittivity of stress-free cells in r²SCAN+rVV10 had errors of −31 to +145% (8 values) in HfO2 and its alloys and −11 to +27% (6 values) in ZrO2 and its alloys."], "members": [{"member": "(011)", "r²SCAN+rVV10": 18.8, "r²SCAN": 19.3, "PBEsol": 19.8, "LDA": 18.7}, {"member": "(101)", "note": "In every method the monoclinic cell lies 34 to 36% of the way from the pure phase to the tetragonal phase, so its permittivity can be far from an undistorted one's.", "r²SCAN+rVV10": 32.0, "r²SCAN": 31.6, "PBEsol": 29.0, "LDA": 25.8}], "agreement": {"margin": 0.3, "all methods": {"on_each_member's_sign": {"agree": 2, "disagree": 0}, "on_each_pair's_order": {"agree": 1, "disagree": 0}}, "r²SCAN against r²SCAN+rVV10": {"on_each_member's_sign": {"agree": 2, "disagree": 0}, "on_each_pair's_order": {"agree": 1, "disagree": 0}, "mean_difference": 0.05, "mean_absolute_difference_as_percent_of_the_mean_size": 1.8, "mean_absolute_difference_in_changes_between_members_as_percent_of_their_mean_size": 6.8}, "PBEsol against r²SCAN+rVV10": {"on_each_member's_sign": {"agree": 2, "disagree": 0}, "on_each_pair's_order": {"agree": 1, "disagree": 0}, "mean_difference": -1.0, "mean_absolute_difference_as_percent_of_the_mean_size": 7.9, "mean_absolute_difference_in_changes_between_members_as_percent_of_their_mean_size": 30.3}, "LDA against r²SCAN+rVV10": {"on_each_member's_sign": {"agree": 2, "disagree": 0}, "on_each_pair's_order": {"agree": 1, "disagree": 0}, "mean_difference": -3.15, "mean_absolute_difference_as_percent_of_the_mean_size": 12.4, "mean_absolute_difference_in_changes_between_members_as_percent_of_their_mean_size": 46.2}}}]}